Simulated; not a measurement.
{"material": "AlN with Sc on 41.7% of the cation sites, as a (0001) film at -2% biaxial strain", "series": ["AlN with n Sc on cation sites, in a cell of 48 formula units, as a film at -2% strain: the number n changes", "AlN with 20 Sc on cation sites, in a cell of 48 formula units, as a film: the strain changes"], "method": "Plane-wave PAW DFT in our DFT code, with static nuclei, in a neutral periodic cell of 48 formula units, Al28Sc20N48. Structures were searched with the learned potential PET-MAD, which also proposed the steps, and relaxed on r²SCAN+rVV10's forces at the k-point (¼, ¼, ¼). Values in r²SCAN, PBEsol and LDA are each relaxed again in that functional, on its own lattice, and HSE06's are single points on the r²SCAN+rVV10 structures. Energies, gaps and charges are taken on four k-points that include Γ, after a search for lower electronic states, which also tries spin in the main method, and in the others if the gap is narrow. A gap is between the last filled and the first empty level there, a defect's included. The smooth cutoff is centred at 570 eV, or 510 eV in HSE06. The film is a bulk cell with no surfaces, whose plane is held at this strain from the same composition's stress-free wurtzite phase (positive is tensile). Its height is free. The cations are in one fixed quasi-random arrangement. Coordinations are Hoppe's effective ones, with their weighted bond lengths. The layered structure is the wurtzite's own cell, relaxed with each column's mean buckling held at zero, so it needn't be a minimum. Two cells' levels are lined up by the mean electrostatic potential at their N atoms. There is no vibrational, surface or interface energy.", "known_errors": ["The checks against measurements give mean differences, for r²SCAN+rVV10 unless another method is named. Our marks were set beforehand. A value's is in brackets, and changes between compositions or stresses have to be within 50% of their size, with 80% going the right way.", "The lattice constant a, against AlScN and GaScN films: 0.8% off on 13 values (mark 1%); the changes are 31% off; 9 of 9 go the right way. This met our marks.", "The ratio c/a, against AlScN, AlBN, GaScN and ZnMgO films: 0.9% off on 20 values (mark 1.5%); the changes are 33% off; 12 of 12 go the right way. This met our marks.", "The HSE06 gap, against AlScN, AlBN, AlYN and ZnMgO films: 12% off on 13 values (mark 10%); the changes are 39% off; 7 of 8 go the right way. This missed our marks.", "The dopant's share past which rock salt is lower than wurtzite, against where it first appears in films: 33% off on 4 values (mark 25%). This missed our marks. It's 49% against 35 to 40% in AlScN, 37% against 58% in ZnMgO, and 19% against 30% in AlCrN.", "Other dopants weren't checked, nor the effects of vacancies or strain.", "VASP's r²SCAN+rVV10 differs by 1% on 7 energies (of 339 meV per formula unit on average).", "In undoped crystals, on 33 energies (of 350 meV per formula unit on average), the differences from the RPA are 3% for r²SCAN+rVV10, 5% for r²SCAN, 9% for PBEsol, 6% for LDA and 4% for HSE06.", "A doped cell's stress-free phases are searched twice, the second time harder. So a lower form may remain.", "Another quasi-random arrangement of the dopants changed 36 energies between phases by 5% on average, and 27 meV per formula unit at most."], "energy_over_the_wurtzite_phase_meV_per_formula_unit": {"layered hexagonal (held flat)": {"r²SCAN+rVV10": 311.5, "r²SCAN": 330.9, "PBEsol": 254.5, "LDA": 231.0, "HSE06": 309.4, "methods_agree_on_the_sign": "yes"}}, "lowest_of_these": {"r²SCAN+rVV10": "wurtzite", "r²SCAN": "wurtzite", "PBEsol": "wurtzite", "LDA": "wurtzite", "HSE06": "wurtzite"}, "changes": {"from": "AlN with Sc on 41.7% of the cation sites, as a (0001) film at 0% biaxial strain", "the layered hexagonal (held flat) phase's energy over the wurtzite phase's, in meV per formula unit": {"r²SCAN+rVV10": 141.9, "r²SCAN": 143.1, "PBEsol": 132.6, "LDA": 130.4, "HSE06": 140.3, "methods_agree_on_the_sign": "yes"}, "the wurtzite phase's gap, in eV": {"r²SCAN+rVV10": 0.23, "r²SCAN": 0.17, "PBEsol": 0.35, "LDA": 0.5, "HSE06": 0.29, "methods_agree_on_the_sign": "yes"}, "the wurtzite phase's last filled and first empty levels, in eV": {"HSE06": [-0.18, 0.11]}}, "phases": {"wurtzite": {"search": "PET-MAD relaxed 17 starts, of which 17 kept this phase, and r²SCAN+rVV10 refined 1.", "r²SCAN+rVV10": {"a_A": 3.242, "c_A": 5.123, "c_over_a": 1.58, "mean_u": 0.3875, "least_and_most_buckling_of_a_column_A": [0.4, 0.69], "volume_per_cation_site_A3": 23.31, "by_element": {"Al": {"coordination": 4.0, "bond_A": 1.901, "bader_charge_e": 2.49}, "Sc": {"coordination": 4.0, "bond_A": 2.061, "bader_charge_e": 1.87}, "N": {"coordination": 3.8, "bond_A": 1.95, "bader_charge_e": -2.23}}, "mean_stress_in_the_plane_GPa": -5.2}, "r²SCAN": {"a_A": 3.241, "c_A": 5.145}, "PBEsol": {"a_A": 3.252, "c_A": 5.095}, "LDA": {"a_A": 3.236, "c_A": 5.024}, "gap_eV": {"r²SCAN+rVV10": 3.79, "r²SCAN": 3.81, "PBEsol": 3.36, "LDA": 3.32, "HSE06": 4.72}}, "layered hexagonal (held flat)": {"r²SCAN+rVV10": {"a_A": 3.242, "c_A": 4.58, "c_over_a": 1.413, "mean_u": 0.5, "least_and_most_buckling_of_a_column_A": [0.0, 0.0], "volume_per_cation_site_A3": 20.84, "by_element": {"Al": {"coordination": 3.3, "bond_A": 1.825, "bader_charge_e": 2.51}, "Sc": {"coordination": 4.1, "bond_A": 2.015, "bader_charge_e": 1.84}, "N": {"coordination": 3.4, "bond_A": 1.885, "bader_charge_e": -2.23}}, "mean_stress_in_the_plane_GPa": -36.4}, "r²SCAN": {"a_A": 3.241, "c_A": 4.609}, "PBEsol": {"a_A": 3.252, "c_A": 4.539}, "LDA": {"a_A": 3.236, "c_A": 4.473}, "gap_eV": {"r²SCAN+rVV10": 1.58, "r²SCAN": 1.63, "PBEsol": 1.13, "LDA": 1.05, "HSE06": 2.31}, "last_filled_and_first_empty_levels'_shifts_from_the_wurtzite_phase_eV": {"HSE06": [1.53, -0.88]}}}, "r²SCAN+rVV10_structure_of_the_wurtzite_phase": {"cell_A": [[9.725, 0.0, 0.0], [0.0, 11.23, 0.0], [0.0, 0.0, 10.246]], "fractional_positions": {"Al": "0.9984 0.0049 0.9955; 0.1646 0.2430 0.9959; 0.9930 0.0053 0.5057; 0.1539 0.2520 0.5064; 0.9950 0.1673 0.7521; 0.1577 0.4120 0.7503; 0.9957 0.6699 0.2598; 0.1587 0.9215 0.2551; 0.9914 0.4964 0.5103; 0.9941 0.6677 0.7451; 0.1598 0.9201 0.7494; 0.3331 0.1706 0.2591; 0.5048 0.4108 0.2601; 0.5098 0.2489 0.5024; 0.5032 0.7512 0.9988; 0.5085 0.9212 0.2542; 0.5050 0.9140 0.7498; 0.8341 0.2504 0.9913; 0.6759 0.0011 0.5068; 0.8348 0.2498 0.5121; 0.6741 0.1637 0.7470; 0.8323 0.4155 0.7494; 0.6640 0.4971 0.9971; 0.8379 0.9131 0.2564; 0.6784 0.4990 0.5063; 0.8331 0.7481 0.5045; 0.6737 0.6674 0.7543; 0.8389 0.9178 0.7450", "Sc": "0.0014 0.1605 0.2467; 0.1610 0.4118 0.2484; 0.9944 0.4965 0.9874; 0.1566 0.7580 0.0027; 0.1548 0.7558 0.4950; 0.3331 0.9987 0.0049; 0.5024 0.2512 0.9996; 0.3344 0.0035 0.4848; 0.3295 0.1632 0.7380; 0.5070 0.4166 0.7389; 0.3346 0.4957 0.0020; 0.3348 0.6729 0.2465; 0.3301 0.4925 0.4928; 0.5132 0.7533 0.5026; 0.3301 0.6715 0.7507; 0.6742 0.9979 0.9919; 0.6706 0.1635 0.2553; 0.8315 0.4182 0.2518; 0.8340 0.7532 0.9955; 0.6685 0.6658 0.2439", "N": "0.9971 0.9881 0.1822; 0.1776 0.2386 0.1814; 0.9934 0.1670 0.4523; 0.1442 0.4105 0.4493; 0.9988 0.0049 0.6907; 0.1483 0.2533 0.6900; 0.9983 0.1677 0.9413; 0.1653 0.4007 0.9372; 0.9983 0.5162 0.1890; 0.1531 0.7590 0.2119; 0.9844 0.6558 0.4463; 0.1471 0.9313 0.4364; 0.9967 0.5003 0.6999; 0.1497 0.7584 0.6993; 0.9981 0.6662 0.9264; 0.1560 0.9292 0.9340; 0.3348 0.0019 0.2193; 0.4922 0.2503 0.2057; 0.3302 0.1881 0.4499; 0.5215 0.4110 0.4496; 0.3339 0.9817 0.6918; 0.5143 0.2397 0.6869; 0.3261 0.1686 0.9385; 0.5083 0.4210 0.9370; 0.3444 0.4921 0.2126; 0.5033 0.7673 0.1854; 0.3350 0.6710 0.4508; 0.5207 0.9262 0.4373; 0.3180 0.4938 0.6973; 0.5164 0.7518 0.7024; 0.3377 0.6739 0.9588; 0.5020 0.9072 0.9336; 0.6750 0.9893 0.1961; 0.8359 0.2508 0.1759; 0.6747 0.1647 0.4583; 0.8341 0.4106 0.4576; 0.6713 0.9980 0.6954; 0.8342 0.2504 0.6974; 0.6774 0.1703 0.9325; 0.8175 0.4101 0.9351; 0.6534 0.4910 0.1824; 0.8448 0.7556 0.1988; 0.6817 0.6574 0.4454; 0.8360 0.9151 0.4475; 0.6837 0.5096 0.6901; 0.8329 0.7529 0.6936; 0.6582 0.6595 0.9437; 0.8493 0.9228 0.9270"}}, "run_times": ["one phase's search with PET-MAD, and its r²SCAN+rVV10 relaxations in our DFT code (96 atoms): 173 s on 4 vCPUs (AMD EPYC).", "one phase's search with PET-MAD, and its r²SCAN+rVV10 relaxations in our DFT code (96 atoms): 137 s on 8 vCPUs (AMD EPYC).", "one phase's r²SCAN+rVV10 relaxations in our DFT code as a clamped film, with starts and steps from PET-MAD (96 atoms): 202 s on 4 vCPUs (AMD EPYC).", "one route's r²SCAN+rVV10 relaxations and elastic bands in our DFT code, with starts and steps from PET-MAD (96 atoms): 581 s on 8 vCPUs (AMD EPYC).", "r²SCAN+rVV10 single points in our DFT code, with a search for lower electronic states and Bader charges (96 atoms): 223 s on 16 vCPUs (AMD EPYC).", "the phases, bands and saddle relaxed again in r²SCAN, in our DFT code, with steps from PET-MAD (96 atoms): 403 s on 8 vCPUs (AMD EPYC).", "r²SCAN single points in our DFT code, with a search for lower electronic states (96 atoms): 168 s on 16 vCPUs (Intel Xeon).", "the phases, bands and saddle relaxed again in PBEsol, in our DFT code, with steps from PET-MAD (96 atoms): 288 s on 8 vCPUs (AMD EPYC).", "PBEsol single points in our DFT code, with a search for lower electronic states (96 atoms): 35 s on 16 vCPUs (AMD EPYC).", "the phases, bands and saddle relaxed again in LDA, in our DFT code, with steps from PET-MAD (96 atoms): 364 s on 8 vCPUs (AMD EPYC).", "LDA single points in our DFT code, with a search for lower electronic states (96 atoms): 28 s on 16 vCPUs (AMD EPYC).", "HSE06 single points in our DFT code, with a search for lower electronic states (96 atoms): 33 s on one H200."]}